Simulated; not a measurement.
{"formula": "Zr3Ru", "space_group": "Cmcm", "property": "plasma frequency and Fermi velocity", "method": {"name": "r²SCAN", "program": "The DFT code and BoltzTraP2 26.3.1", "known_error": "In our tests on 28 metals, its plasma frequencies missed the measured ones by 13% in the median and were mostly too high, most of all in the magnets Fe and FeSn, at 1.7 and 2.6 times the measured."}, "notes": ["BoltzTraP2 interpolated the bands from 1450 irreducible k-points. The sums over the Fermi surface are at 300 K, without spin–orbit coupling. The plasma frequency is Drude's, unscreened. All electrons are taken to have one mean free path λ, which isn't calculated. Correlations that make electrons heavier are left out."], "caution": "The crystal's structure or ground state is in some doubt; see the notes after the results.", "structure": {"cell": {"a": 3.293, "b": 11.061, "c": 9.218}, "sites": [["Zr", "4c", 0, 0.0746, 0.25], ["Zr", "8f", 0, 0.3657, 0.0537], ["Ru", "4c", 0, 0.7689, 0.25]], "relaxed_in": "r²SCAN", "starting_structure": "a calculated one from the Alexandria database"}, "values": {"plasma_frequency_eV": 3.42, "rms_fermi_velocity_1e5_m_per_s": 2.84, "resistivity_times_mean_free_path_1e-16_ohm_m2": 13.2, "lowest_plasma_frequency_eV": 2.63, "highest_plasma_frequency_eV": 4.39, "resistivity_times_mean_free_path_along_best_axis_1e-16_ohm_m2": 8.79, "resistivity_times_mean_free_path_along_worst_axis_1e-16_ohm_m2": 21.3}, "ground_state": {"method": "r²SCAN", "program": "dft", "energy_above_hull_meV_per_atom": 78, "magnetic_order": "none"}, "notes_on_the_results": {"notes": ["The plasma frequency is 4.39 eV along a, 3.00 along b and 2.63 along c, with a root mean square of 3.42. On their own k-mesh, these sums have 1.17 states per eV and atom at the Fermi level.", "The resistivity times λ is 8.79 × 10⁻¹⁶ Ω m² along a, 14.9 along b and 21.3 along c, with a harmonic mean of 13.2.", "The remaining notes are on the crystal's structure and ground state.", "Another structure of this formula, one from Alexandria in space group P4/mmm, lies 35 meV per atom below the crystal."]}, "run_times": {"this_property": ["r²SCAN single point with band energies (8 atoms, 288 k-points, bands at 96 k-points): 26 s on 4 vCPUs (Intel Xeon).", "r²SCAN single point with band energies, 6 runs (8 atoms, 288 k-points): from 5 s (bands at 238 k-points) to 19 s (bands at 320 k-points) on 16 vCPUs, summing to 77 s.", "BoltzTraP2, band interpolation and Boltzmann transport, 4 runs (8 atoms, 8 bands): from 3 s (96 irreducible k-points) to 12 s (1,450 irreducible k-points) on 4 vCPUs (AMD EPYC), summing to 22 s.", "Together these used 24 vCPU-minutes."]}}